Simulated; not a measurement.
{"formula": "FeV2O4", "space_group": "I4_1/a", "property": "dielectric response", "method": {"name": "r²SCAN+U (U = 2.5 eV on Fe and 1 eV on V) finite displacements for the vibrations and the Born charges, by forces and Berry phases, and HSE06 perturbation theory for the electronic permittivity, at 0 K, in its magnetic order and averaged over that order's domains", "program": "dft", "known_error": "In our tests of this method on magnetic insulators in which HSE06 gave a value, most of them with a U, the electronic permittivity was typically 5% from the measured one (12 crystals, whose mean errors reached 10%), and the static one typically 7% (15, many measured at room temperature, whose mean errors reached 21%)."}, "notes": ["Perturbation theory here doesn't take r²SCAN with spin, so the electronic permittivity is HSE06's, on the same structure.", "The indices and the reflectance, at normal incidence, hold well below the gap and above the vibrations, and the polarisability is by Clausius and Mossotti's relation. A single permittivity is a mean over directions, and the single index and the reflectance follow from the mean electronic permittivity. The principal indices are listed lowest first, and the birefringence is their spread.", "Tensors have x along a and y in the plane of a and b, and a Born tensor is that of the atom at its site's listed position, with a row for each direction of the field.", "The listed frequencies are harmonic, at Γ and transverse, with each degenerate set given once. Stability away from Γ wasn't calculated.", "The remaining notes are on the crystal's structure and ground state.", "A non-collinear magnetic order, of which none was calculated, may be lower.", "In our tests on oxides, the gap in r²SCAN with a U missed measured ones by 0.5 eV on average, and was about as often too wide as too narrow.", "r²SCAN+U can choose the wrong magnetic order, or give one to a crystal that really has none.", "With a U, an order of the d orbitals can distort a crystal far more than it really does."], "caution": "Some of these results are doubtful; see the notes after them.", "values": {"static_permittivity": 17.7, "electronic_permittivity": 5.01, "ionic_permittivity": 12.7, "refractive_index": 2.24, "principal_refractive_indices": [2.238, 2.239, 2.239], "birefringence": 0.001, "reflectance_below_the_gap": 0.146, "electronic_polarisability_Å3_per_formula_unit": 10.4, "static_permittivity_tensor": [[20.0, 0, 0], [0, 20.0, 0], [0, 0, 13.1]], "electronic_permittivity_tensor": [[5.01, 0, 0], [0, 5.01, 0], [0, 0, 5.01]], "born_charges_e": [{"site": "Fe", "mean": 2.69, "tensor": [[2.97, 0.07, 0], [-0.07, 2.97, 0], [0, 0, 2.12]]}, {"site": "V", "mean": 3.41, "tensor": [[3.05, -0.74, -0.19], [-0.94, 3.59, 0.7], [-0.55, 0.95, 3.61]]}, {"site": "O", "mean": -2.38, "tensor": [[-2.32, -0.15, -0.2], [-0.01, -2.48, 0.05], [0.27, -0.16, -2.33]]}], "infrared_active_frequencies_cm-1": [127, 166, 208, 254, 336, 377, 383, 392, 425, 456, 563, 588], "permittivity_that_each_adds": [5.09, 0.32, 0.06, 0.44, 0.64, 0.0, 1.04, 1.71, 2.57, 0.15, 0.37, 0.32], "other_optical_frequencies_cm-1": [161, 191, 204, 250, 290, 363, 402, 404, 413, 440, 448, 459, 497, 556, 578, 627, 664], "highest_polar_longitudinal_frequency_cm-1": 705}, "structure": {"origin_choice": 2, "cell": {"a": 5.997, "c": 8.474}, "sites": [["Fe", "4a", 0, 0.25, 0.125], ["V", "8d", 0, 0, 0.5], ["O", "16f", 0.0079, 0.0209, 0.7363]], "relaxed_in": "r²SCAN+U (U = 2.5 eV on Fe and 1 eV on V)", "starting_structure": "a measured one from the Crystallography Open Database"}, "ground_state": {"method": "r²SCAN+U", "program": "dft", "energy_above_hull_meV_per_atom": 0, "magnetic_order": "ferrimagnetic"}, "notes_on_the_results": {"notes": ["Of the 12.7 that the ions add to the mean permittivity, 5.09 comes from the vibration at 127 cm⁻¹ (kinetic energy 55% Fe, 26% V and 18% O), 2.57 from that at 425 cm⁻¹ (66% O and 34% V) and 1.71 from that at 392 cm⁻¹ (62% O and 38% V). The polar vibrations' mean frequency, weighted by what each adds and taken over inverse squares, is 184 cm⁻¹.", "The lowest optical vibration's kinetic energy is 55% Fe, 26% V and 18% O, and the highest one's 100% O.", "Where the gap without exact exchange is narrow or closed, as it is here, HSE06's electronic permittivity can be far off.", "The structure's symmetry forbids piezoelectricity.", "For comparison, the crystal was relaxed again and calculated wholly in PBEsol, with a U of 3.5 eV on Fe and 2.4 eV on V. Its volume there is 1.1% smaller. That gives a mean electronic permittivity of 6.72 and a static one of 17.9, with the lowest vibration at 136 cm⁻¹. That relaxation, and any run in PBEsol with phonons or Berry phases, count in this record's times, but not in its values.", "The remaining notes are on the crystal's structure and ground state.", "The crystal's structure is within 0.1 Å of space group Fd-3m.", "The crystal's relaxation began in space group Fd-3m with 14 atoms in the primitive cell, and didn't keep that symmetry.", "The lowest calculated mixture of competing phases rests on the fitted energy of Fe, with which that metal's compounds are usually off by 0.1 eV for each of its atoms, and seldom by over 0.3. Alloys and other metal-rich compounds of Fe are left out in r²SCAN+U, and one of them might lower the mixture."]}, "run_times": {"this_property": ["r²SCAN+U finite-difference Γ-point phonons with their ground state (14 atoms, 210 k-points, spin-polarised): 37 min on 16 vCPUs (AMD EPYC).", "r²SCAN+U single point with Berry-phase polarisation, 43 runs (14 atoms, 7×7×7 k-mesh, spin-polarised): 1.8 to 3.4 min each on 16 vCPUs (AMD EPYC), summing to 1.9 h.", "HSE06 single point (14 atoms, 60 k-points, spin-polarised): 25 min on 16 vCPUs (AMD EPYC).", "HSE06 DFPT permittivity and Born charges with their ground state (14 atoms, 60 k-points, spin-polarised): 40 min on 32 vCPUs (AMD EPYC).", "PBEsol+U single point, 4 runs (14 atoms, spin-polarised): from 12 s (60 k-points, light settings) to 19 s (4×4×4 k-mesh) on 4 vCPUs (AMD EPYC), summing to 62 s.", "PBEsol+U search for the lowest filling of the orbitals, 2 runs (14 atoms, 3×3×3 k-mesh, spin-polarised, light settings): 10 to 43 s each on 4 vCPUs (AMD EPYC).", "PBEsol+U relaxation, 2 runs (14 atoms, spin-polarised): 20 s (7×7×7 k-mesh, 2 steps) and 22 s (4×4×4 k-mesh, 8 steps) on 16 vCPUs.", "PBEsol+U single point with band energies, 3 runs (14 atoms, 7×7×7 k-mesh, spin-polarised): from 19 s (bands at 15 k-points) to 32 s (bands at 230 k-points) on 16 vCPUs (AMD EPYC), summing to 77 s.", "PBEsol+U DFPT Γ-point phonons, permittivity and Born charges with their ground state (14 atoms, 210 k-points, 480-point k-mesh for the field's response in a reduced basis, spin-polarised): 66 min on 16 vCPUs (AMD EPYC).", "Together these used 87 vCPU-hours."]}}